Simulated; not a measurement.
{"material": "amorphous SiO₂/largely crystalline HfO₂ with an oxide layer of 50% Li and 50% Ti", "family": "dipole layers between amorphous silica and largely crystalline hafnia", "design": {"dopant": "Li", "codopant": "Ti", "share": 50}, "added_cations_1e14_per_cm2": {"Li": 3.63, "Ti": 3.63}, "method": "Learned potentials made this structure. NEP89 quenched the two films, and PET-MAD relaxed them, and then, with every mass set to 25 u, melted the middle of the stack at 5000 K, held it at 3200 K for 4.5 ps, cooled it to 1400 K in 9 ps and then to 100 K, and relaxed it. r²SCAN at 500 eV (PAW, Γ point, dipole correction) then relaxed it for up to 12 steps, towards 0.12 eV/Å. Atoms tagged 0 stayed where the potentials put them, and those tagged 2 moved as one body. The undoped stacks' and crystalline oxides' values were calculated beforehand in the DFT code, with the same PAW files. A threshold shift is the vacuum step of a blank, which is the same stack with a layer of HfO₂, less this stack's.", "check_against_measurements": "This method missed its check: for six elements, differences between mean shifts were 0.32 V off, where 0.25 was allowed and predicting no change gives 0.44. That supports a large change's direction, and not its size. The other quantities are unchecked. No measured shift was compared for Li. Measured with Ti alone, in other stacks: about +0.25 V for 1 nm of its oxide (Maeng et al., Applied Physics Letters 96, 082905, 2010).", "limits": "There is no silicon channel, gate metal or fixed charge, and the layer was put at the interface by hand. The potentials have no explicit long-range electrostatics. PET-MAD's energies favour large dipoles more than r²SCAN's do, so it probably exaggerates differences between layers. The slab's free faces can set its gap. The melt's height is fixed by an assumed volume for each oxide, which the added thickness mostly repeats.", "note": "This is one small glass. Its step scatters from glass to glass by 0.6 to 1.2 V, depending on the layer, so only the mean of many is a prediction. A state's shares are as the DFT code divides it among the atoms, and another division would give other shares.", "zero_of_the_shifts": "The blank only adds HfO₂ to HfO₂, which should shift nothing, yet its vacuum step lies 0.26 ± 0.05 V from that of the stack with no layer, for an unknown cause. So the zero of these shifts is unsure by about that much, and those from the blank were mostly more negative than the measured ones.", "threshold_shift_of_all_cells_V": {"mean": -0.652, "standard_error": 0.075, "cells": 128, "mean_from_the_stack_with_no_layer": -0.387}, "r2SCAN": {"vacuum_step_hafnia_less_silica_eV": -1.734, "slab_gap_eV": 2.085, "highest_filled_state_shares": {"Si": 0.05, "O": 0.93, "Hf": 0.0, "Ti": 0.0, "Li": 0.02}, "lowest_empty_state_shares": {"Si": 0.01, "O": 0.23, "Hf": 0.04, "Ti": 0.72, "Li": 0.0}, "threshold_shift_V": -0.183, "largest_force_left_eV_per_angstrom": 0.075, "dopants": {"Li": {"effective_coordination_number": 3.22, "oxygen_bond_angstrom": 1.985, "share_of_its_oxygens_on_Si": 0.29, "share_of_its_oxygens_on_Hf": 0.86}, "Ti": {"effective_coordination_number": 4.44, "oxygen_bond_angstrom": 1.881, "share_of_its_oxygens_on_Si": 0.24, "share_of_its_oxygens_on_Hf": 0.76}}, "Si_O_Si_bridges": 43, "oxygens_on_one_Si": 10, "O_O_bonds": 0}, "structure_from_the_learned_potentials": {"cell_angstrom": [10.5, 10.5, 27.0], "elements": "Si Si O O Si O Si O O O O O Si O O O Si O O O O Si O O Si O O O O O Si O O O O O O Si O O Si O O O Si O O O O O O Si O Si O O O Si O Si Si O Si Si Si Si Si O Si O Si O O O O Hf O Hf O O Hf O O Hf Hf Hf O Hf Hf O Hf O O O O O O O O Hf Hf O O O Hf Hf O Hf O O O O O Hf O O Hf Hf O O O Hf O O O O O Hf O O O Hf Hf O O O O Hf Hf Hf O O O O Ti O O O O Li Li O Li Ti Ti O Ti O O Li O O", "tags": "111011001010100101001111001110011000111011100111001000000111101000000110222122221111121121111222212122212212221121122211112111211122212211212121111111111111111111", "positions_angstrom": [[0.907, 7.763, 10.394], [2.76, 6.259, 12.164], [9.917, 7.529, 9.673], [8.092, 8.083, 7.471], [0.045, 2.128, 8.545], [1.495, 7.079, 14.91], [3.524, 4.917, 7.496], [3.116, 3.634, 6.552], [2.639, 10.377, 10.478], [4.098, 6.416, 5.004], [4.285, 3.397, 11.151], [0.769, 2.7, 5.575], [2.681, 0.578, 11.928], [2.774, 8.664, 5.974], [2.64, 6.227, 7.137], [7.895, 1.722, 9.2], [5.498, 5.743, 5.636], [10.474, 2.726, 10.039], [1.29, 6.825, 5.048], [4.812, 10.078, 5.568], [4.079, 5.996, 11.276], [4.488, 4.737, 10.329], [1.169, 3.264, 15.294], [4.212, 1.076, 11.944], [6.309, 0.128, 5.762], [5.06, 5.32, 7.143], [9.862, 7.671, 13.463], [6.606, 9.239, 11.791], [3.477, 4.674, 9.07], [6.863, 2.955, 7.206], [2.055, 2.389, 6.531], [5.364, 1.787, 9.354], [3.035, 5.353, 16.385], [10.346, 6.828, 7.39], [1.585, 2.335, 8.089], [8.13, 5.674, 8.484], [1.418, 1.631, 11.935], [8.733, 0.412, 9.626], [6.61, 2.138, 11.747], [6.619, 6.899, 5.58], [10.405, 1.83, 11.378], [10.02, 0.558, 8.574], [7.661, 9.706, 9.566], [3.594, 10.123, 8.003], [2.75, 7.057, 5.743], [8.147, 5.54, 11.418], [6.05, 4.841, 9.905], [4.882, 8.991, 9.849], [6.418, 1.572, 5.003], [9.166, 7.465, 5.149], [0.777, 8.813, 11.632], [3.431, 10.082, 6.397], [10.021, 4.987, 5.638], [7.791, 7.989, 5.863], [2.642, 0.963, 6.033], [6.151, 4.342, 5.029], [6.517, 0.387, 7.348], [6.689, 9.058, 13.346], [1.442, 6.403, 11.206], [3.336, 9.382, 9.426], [5.226, 2.054, 11.046], [9.66, 3.036, 7.558], [7.348, 5.782, 9.993], [9.029, 7.041, 8.31], [10.364, 6.546, 5.779], [6.956, 3.012, 5.572], [6.589, 1.735, 8.233], [8.534, 3.008, 5.176], [9.867, 3.431, 5.984], [2.593, 5.144, 13.35], [6.454, 8.847, 10.24], [7.341, 9.453, 5.31], [5.82, 7.283, 21.991], [8.212, 9.032, 19.983], [3.012, 0.282, 21.938], [3.177, 2.087, 17.767], [5.491, 2.033, 20.18], [9.629, 0.279, 20.469], [5.819, 0.283, 21.991], [2.963, 9.034, 19.981], [9.845, 3.243, 14.298], [7.688, 9.93, 14.229], [0.668, 9.374, 15.129], [10.452, 2.492, 17.206], [8.645, 6.097, 13.372], [6.964, 9.032, 21.568], [0.391, 5.555, 16.767], [5.155, 5.426, 17.103], [4.378, 7.283, 20.464], [1.615, 3.485, 18.06], [3.233, 8.863, 17.881], [7.919, 4.199, 13.946], [8.916, 8.887, 16.428], [5.491, 5.532, 20.179], [2.962, 2.034, 19.982], [0.57, 0.279, 21.994], [2.962, 5.536, 19.982], [1.433, 0.977, 17.29], [8.26, 3.784, 21.943], [8.634, 5.455, 17.613], [1.716, 5.53, 21.569], [5.82, 3.784, 21.993], [0.24, 9.031, 20.181], [2.334, 10.316, 13.372], [6.965, 5.532, 21.569], [1.715, 2.03, 21.569], [9.083, 1.087, 17.721], [6.964, 2.032, 21.569], [0.57, 3.781, 21.997], [3.011, 3.782, 21.937], [9.55, 7.11, 18.306], [4.199, 7.19, 18.314], [8.212, 2.034, 19.985], [7.113, 7.903, 15.92], [4.256, 3.869, 18.264], [3.012, 7.283, 21.94], [9.628, 7.28, 20.469], [4.379, 3.784, 20.465], [4.034, 0.258, 18.341], [9.481, 3.797, 18.46], [1.597, 7.736, 17.728], [1.98, 5.476, 18.022], [0.24, 5.531, 20.182], [5.19, 9.296, 13.996], [10.102, 1.324, 15.249], [6.895, 4.208, 17.409], [0.239, 2.031, 20.184], [1.767, 0.618, 15.272], [6.808, 6.734, 17.51], [6.853, 1.782, 15.728], [0.572, 7.28, 21.994], [1.717, 9.029, 21.568], [9.628, 3.78, 20.47], [2.964, 7.687, 12.99], [8.261, 7.283, 21.944], [8.261, 0.281, 21.942], [5.492, 4.523, 15.374], [0.011, 7.643, 16.387], [4.379, 0.284, 20.466], [8.284, 0.28, 16.026], [5.49, 9.033, 20.178], [9.567, 2.657, 12.458], [8.212, 5.535, 19.984], [3.498, 1.575, 15.867], [0.971, 8.451, 13.467], [2.184, 8.189, 9.409], [10.432, 5.122, 13.904], [8.667, 6.436, 15.69], [9.492, 0.512, 11.063], [7.798, 3.387, 12.002], [7.706, 2.519, 18.292], [4.962, 7.231, 15.66], [6.955, 8.945, 18.561], [1.66, 5.165, 14.906], [3.887, 8.23, 14.631], [7.074, 7.481, 13.778], [7.002, 3.573, 15.555], [3.174, 9.393, 15.903], [8.97, 3.581, 16.12], [5.232, 0.528, 15.742], [6.86, 7.32, 10.001], [6.582, 9.672, 16.769]]}, "structure_after_r2SCAN": {"cell_angstrom": [10.5, 10.5, 27.0], "elements": "Si Si O O Si O Si O O O O O Si O O O Si O O O O Si O O Si O O O O O Si O O O O O O Si O O Si O O O Si O O O O O O Si O Si O O O Si O Si Si O Si Si Si Si Si O Si O Si O O O O Hf O Hf O O Hf O O Hf Hf Hf O Hf Hf O Hf O O O O O O O O Hf Hf O O O Hf Hf O Hf O O O O O Hf O O Hf Hf O O O Hf O O O O O Hf O O O Hf Hf O O O O Hf Hf Hf O O O O Ti O O O O Li Li O Li Ti Ti O Ti O O Li O O", "tags": "111011001010100101001111001110011000111011100111001000000111101000000110222122221111121121111222212122212212221121122211112111211122212211212121111111111111111111", "positions_angstrom": [[0.864, 7.757, 10.327], [2.64, 6.19, 12.12], [9.863, 7.556, 9.658], [8.092, 8.083, 7.471], [0.044, 2.085, 8.519], [1.013, 6.982, 14.735], [3.524, 4.917, 7.496], [3.116, 3.634, 6.552], [2.58, 10.35, 10.436], [4.098, 6.416, 5.004], [4.26, 3.372, 11.136], [0.769, 2.7, 5.575], [2.647, 0.474, 11.919], [2.774, 8.664, 5.974], [2.64, 6.227, 7.137], [7.887, 1.704, 9.21], [5.498, 5.743, 5.636], [10.557, 2.574, 10.054], [1.29, 6.825, 5.048], [4.812, 10.078, 5.568], [3.998, 5.945, 11.288], [4.423, 4.712, 10.313], [0.828, 3.245, 15.138], [4.136, 1.059, 11.89], [6.309, 0.128, 5.762], [5.06, 5.32, 7.143], [9.548, 7.628, 13.146], [6.442, 9.366, 11.652], [3.411, 4.655, 9.061], [6.863, 2.955, 7.206], [2.055, 2.389, 6.531], [5.34, 1.783, 9.32], [2.654, 5.34, 16.201], [10.346, 6.828, 7.39], [1.585, 2.335, 8.089], [8.13, 5.674, 8.484], [1.273, 1.399, 12.121], [8.698, 0.346, 9.544], [6.551, 2.044, 11.728], [6.619, 6.899, 5.58], [10.337, 1.678, 11.371], [9.972, 0.527, 8.481], [7.602, 9.667, 9.46], [3.594, 10.123, 8.003], [2.75, 7.057, 5.743], [8.014, 5.448, 11.34], [5.958, 4.844, 9.818], [4.801, 8.89, 9.771], [6.418, 1.572, 5.003], [9.166, 7.465, 5.149], [0.745, 8.82, 11.547], [3.431, 10.082, 6.397], [10.021, 4.987, 5.638], [7.791, 7.989, 5.863], [2.642, 0.963, 6.033], [6.151, 4.342, 5.029], [6.517, 0.387, 7.348], [6.605, 9.246, 13.203], [1.364, 6.389, 11.122], [3.28, 9.348, 9.383], [5.176, 2.017, 11.012], [9.66, 3.036, 7.558], [7.267, 5.767, 9.923], [9.029, 7.041, 8.31], [10.364, 6.546, 5.779], [6.956, 3.012, 5.572], [6.589, 1.735, 8.233], [8.534, 3.008, 5.176], [9.867, 3.431, 5.984], [2.324, 5.043, 13.228], [6.382, 8.839, 10.147], [7.341, 9.453, 5.31], [5.404, 7.256, 21.777], [7.796, 9.005, 19.77], [2.596, 0.255, 21.724], [2.843, 2.056, 17.555], [5.075, 2.006, 19.966], [9.213, 0.252, 20.255], [5.403, 0.256, 21.777], [2.546, 9.006, 19.767], [9.484, 3.198, 14.156], [7.649, 10.178, 13.938], [0.358, 9.393, 14.837], [10.111, 2.434, 17.053], [8.336, 6.085, 13.28], [6.547, 9.005, 21.354], [-0.015, 5.506, 16.626], [4.772, 5.402, 16.901], [3.962, 7.256, 20.25], [1.26, 3.446, 17.874], [2.852, 8.839, 17.669], [7.6, 4.129, 13.768], [8.573, 8.845, 16.146], [5.075, 5.505, 19.965], [2.546, 2.006, 19.768], [0.154, 0.252, 21.78], [2.546, 5.509, 19.768], [1.136, 0.938, 17.046], [7.844, 3.756, 21.729], [8.24, 5.404, 17.421], [1.299, 5.502, 21.355], [5.403, 3.756, 21.779], [-0.176, 9.004, 19.967], [2.47, 10.149, 13.343], [6.549, 5.505, 21.355], [1.299, 2.003, 21.355], [8.801, 0.99, 17.604], [6.548, 2.004, 21.355], [0.154, 3.753, 21.783], [2.594, 3.755, 21.723], [9.137, 7.09, 18.095], [3.812, 7.164, 18.095], [7.796, 2.006, 19.771], [6.704, 7.874, 15.764], [3.885, 3.846, 18.05], [2.596, 7.256, 21.726], [9.211, 7.253, 20.255], [3.963, 3.756, 20.251], [3.669, 0.231, 18.142], [9.094, 3.754, 18.262], [1.212, 7.72, 17.523], [1.585, 5.438, 17.833], [-0.176, 5.503, 19.968], [5.141, 9.52, 13.933], [9.79, 1.319, 15.131], [6.504, 4.184, 17.211], [-0.177, 2.004, 19.97], [1.478, 0.64, 15.04], [6.409, 6.702, 17.332], [6.508, 1.761, 15.596], [0.155, 7.253, 21.78], [1.3, 9.002, 21.354], [9.212, 3.753, 20.256], [2.817, 7.591, 12.974], [7.845, 7.256, 21.73], [7.845, 0.254, 21.728], [5.16, 4.57, 15.16], [-0.37, 7.592, 16.232], [3.963, 0.257, 20.252], [7.983, 0.252, 15.858], [5.074, 9.006, 19.964], [9.416, 2.553, 12.328], [7.796, 5.507, 19.77], [3.186, 1.618, 15.644], [0.662, 8.339, 13.342], [2.123, 8.174, 9.332], [10.089, 5.066, 13.749], [8.272, 6.378, 15.5], [9.46, 0.366, 10.98], [7.691, 3.364, 11.796], [7.35, 2.493, 18.044], [4.621, 7.353, 15.426], [6.51, 8.986, 18.382], [1.314, 5.098, 14.73], [3.699, 8.51, 14.373], [6.878, 7.645, 13.63], [6.643, 3.542, 15.352], [2.832, 9.441, 15.746], [8.586, 3.506, 15.97], [4.933, 0.616, 15.404], [6.812, 7.309, 9.998], [6.28, 9.672, 16.568]]}, "run_times": ["melt and quench of 2 cells with the learned potential PET-MAD, 64 runs (162 atoms): 2,114 to 5,623 s each on 4 vCPUs (AMD EPYC, Intel Xeon).", "r²SCAN relaxation, 128 runs (162 atoms): 72 to 1,006 s each on 16 vCPUs (AMD EPYC, Intel Xeon).", "HSE06 single point, 4 runs (162 atoms): 407 to 1,090 s each on 16 vCPUs (AMD EPYC, Intel Xeon)."]}